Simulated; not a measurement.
{"series": "Capture at the (+2/+1) level of defects on a site of Ga in zinc-blende GaP", "what_changes": "the atom that is put in", "about": "These values are gathered from the members' own records, and the series may have further members that aren't given here. A pair of members is compared in the methods that have both. The methods disagree on it if two put it in opposite orders, each by more than any stated margin, and it's otherwise too close to tell if one is within that margin. Signs are counted likewise. A percentage is null where the mean size is within the margin. Agreement between methods doesn't show that they're right.", "quantities": [{"quantity": "the level above the valence band, in eV", "methods_and_checks": ["DFT, in supercells of 120 to 224 sites, with the screened hybrid HSE06, r²SCAN with 1/ε∞ of exact exchange (DD-r²SCAN), the middle-range hybrid HISS and plain r²SCAN. Each has its own band edges and its own curves, along the line between the two charges' minima. A small v is a vacancy. HSE06's levels passed their lab check, missing 55 measured ones, mostly in Si, Ge and GaN, by 0.13 eV on average (10% of the gap), while HISS's and r²SCAN's failed it. HSE06's differences within a host missed by 0.14 eV, nearly their own mean size, its only three in oxides were about 0.4 eV too shallow, and no gate oxide or silicon nitride was checked."], "members": [{"member": "P_Ga", "note": "Its own record has further notes.", "HSE06": 1.1, "DD-r²SCAN": 1.05, "HISS": 1.3, "r²SCAN": 0.76}, {"member": "As_Ga", "note": "Its own record has further notes.", "HSE06": 0.8, "DD-r²SCAN": 0.74, "HISS": 1.05, "r²SCAN": 0.43}, {"member": "Rh_Ga", "note": "It's outside the gap in r²SCAN.", "HSE06": 0.07, "DD-r²SCAN": 0.12, "HISS": 0.07, "r²SCAN": -0.01}, {"member": "Sb_Ga", "HSE06": 1.08, "DD-r²SCAN": 1.04, "HISS": 1.35}, {"member": "Ta_Ga", "HSE06": 0.31, "DD-r²SCAN": 0.32, "HISS": 0.34, "r²SCAN": 0.14}, {"member": "Ir_Ga", "HSE06": 0.21, "DD-r²SCAN": 0.25, "r²SCAN": 0.09}]}, {"quantity": "the mean of the two charges' relaxation energies, in eV", "methods_and_checks": ["DFT, in supercells of 120 to 224 sites, with the screened hybrid HSE06, r²SCAN with 1/ε∞ of exact exchange (DD-r²SCAN), the middle-range hybrid HISS and plain r²SCAN. Each has its own band edges and its own curves, along the line between the two charges' minima. A small v is a vacancy. These missed their lab check: 20 in HSE06, mostly in GaN, were too large by 0.17 eV on average (53% of their mean), as an offset and not a factor, though changes within a host were good to 28%."], "members": [{"member": "P_Ga", "note": "Its own record has further notes.", "HSE06": 0.4, "DD-r²SCAN": 0.43, "HISS": 0.54, "r²SCAN": 0.35}, {"member": "As_Ga", "note": "Its own record has further notes.", "HISS": 0.27, "r²SCAN": 0.22}, {"member": "Rh_Ga", "HISS": 0.22, "r²SCAN": 0.16}, {"member": "Sb_Ga", "HSE06": 0.27, "DD-r²SCAN": 0.28, "HISS": 0.31, "r²SCAN": 0.25}, {"member": "Ta_Ga", "HSE06": 0.14, "DD-r²SCAN": 0.13, "HISS": 0.16, "r²SCAN": 0.11}, {"member": "Ir_Ga", "HISS": 0.21, "r²SCAN": 0.16}]}, {"quantity": "the classical barrier to capturing an electron, in eV, where the level is in the gap and the curves give one under 2.5", "methods_and_checks": ["DFT, in supercells of 120 to 224 sites, with the screened hybrid HSE06, r²SCAN with 1/ε∞ of exact exchange (DD-r²SCAN), the middle-range hybrid HISS and plain r²SCAN. Each has its own band edges and its own curves, along the line between the two charges' minima. A small v is a vacancy. These missed their lab check: half of 16 in HSE06 were 0.12 to 2.3 eV where the measured activation energy is under 0.09, so a high one doesn't show that the real capture is slow."], "members": [{"member": "P_Ga", "note": "Its own record has further notes. HSE06's is not found, as the level stops moving."}, {"member": "As_Ga", "note": "Its own record has further notes. HSE06's, DD-r²SCAN's, HISS's and r²SCAN's rest on an extended curve."}, {"member": "Rh_Ga", "note": "HSE06's is over 2.5."}, {"member": "Sb_Ga", "note": "HSE06's, DD-r²SCAN's, HISS's and r²SCAN's rest on an extended curve."}, {"member": "Ta_Ga", "note": "HSE06's is over 2.5."}, {"member": "Ir_Ga", "note": "HSE06's is over 2.5."}]}, {"quantity": "the classical barrier to capturing a hole, in eV, where the level is in the gap and the curves give one under 2.5", "methods_and_checks": ["DFT, in supercells of 120 to 224 sites, with the screened hybrid HSE06, r²SCAN with 1/ε∞ of exact exchange (DD-r²SCAN), the middle-range hybrid HISS and plain r²SCAN. Each has its own band edges and its own curves, along the line between the two charges' minima. A small v is a vacancy. These missed their lab check: half of 16 in HSE06 were 0.12 to 2.3 eV where the measured activation energy is under 0.09, so a high one doesn't show that the real capture is slow."], "members": [{"member": "P_Ga", "note": "Its own record has further notes.", "r²SCAN": 0.06}, {"member": "As_Ga", "note": "Its own record has further notes.", "r²SCAN": 0.06}, {"member": "Rh_Ga", "HSE06": 0.02, "DD-r²SCAN": 0.0, "HISS": 0.03}, {"member": "Sb_Ga"}, {"member": "Ta_Ga", "HSE06": 0.06, "DD-r²SCAN": 0.07, "HISS": 0.05, "r²SCAN": 0.0}, {"member": "Ir_Ga", "HSE06": 0.0, "DD-r²SCAN": 0.01, "HISS": 0.0, "r²SCAN": 0.01}]}]}